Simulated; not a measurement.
{"formula": "Sr2AgBiO6", "space_group": "P2_1/c", "property": "refractive index and optical absorption", "method": {"name": "r²SCAN by independent particles, moved to HSE06's gap, without excitons, local fields, phonons or spin–orbit coupling", "program": "dft", "known_error": "In our tests on 54 crystals with direct gaps over 1.2 eV, it missed the refractive index measured below the gap by 3% on average, while Abbe numbers were about a quarter too high, and absorption near the edge was often only half the measured."}, "notes": ["If p, d or f levels of Bi form a band edge, spin–orbit coupling mixes them, which can brighten a weak or forbidden transition, though not one that parity forbids, and can shrink the spread between polarisations.", "The onsets share the error of HSE06's gap. In our one test on a compound with trivalent Cu, Ag or Au, the mixed-valent AgO, HSE06's gap was a few tenths of an eV narrower than the measured one, though it often overstates other metals' gaps between d levels.", "Coordinates of k are in the reciprocal axes of the conventional cell.", "The remaining notes are on the crystal's structure and ground state.", "In our tests on oxides and fluorides of Cu or Ag that is beyond divalent, the gap in r²SCAN was typically 45 to 65% narrower than HSE06's, which may itself be too wide."], "values": {"refractive_index_at_long_wavelengths": 2.32, "electronic_permittivity": 5.4, "refractive_index_at_589_nm": 2.58, "refractive_index_at_589_nm_by_polarisation": {"at 4° from c": 2.15, "along b": 2.69, "nearly perpendicular to the bc plane": 2.84}, "birefringence_at_long_wavelengths": 0.446, "birefringence_at_589_nm": 0.684, "abbe_number": null, "onset_of_direct_absorption_at_1_per_μm_eV": 2.64, "onset_above_band_gap_eV": 0.21, "onset_of_direct_absorption_at_10_per_μm_eV": 2.91, "direct_absorption_at_589_nm_per_μm": 0, "efficiency_of_an_ideal_solar_cell_0.5_μm_thick_by_direct_absorption_percent": 9.5}, "structure": {"cell": {"a": 5.346, "b": 5.633, "c": 11.174, "beta": 117.14}, "sites": [["Ag", "2a", 0, 0, 0], ["Sr", "4e", 0.2864, 0.0354, 0.7541], ["Bi", "2d", 0.5, 0, 0.5], ["O", "4e", 0.2113, 0.0169, 0.3025], ["O", "4e", 0.2755, 0.7334, 0.0696], ["O", "4e", 0.3344, 0.2161, 0.0719]], "relaxed_in": "r²SCAN", "starting_structure": "a calculated one from the Alexandria database"}, "ground_state": {"method": "r²SCAN", "program": "dft", "energy_above_hull_meV_per_atom": 46, "magnetic_order": "none"}, "notes_on_the_results": {"notes": ["Every transition is moved up by 0.96 eV, which makes the least direct gap 2.52 eV, as in HSE06. The band gap in HSE06 is 2.43 eV, and without phonons nothing is absorbed between the two.", "The transition across r²SCAN's least direct gap, at a point near k = (0.5, 0.43, 0), is forbidden or nearly so: its Kane energy 2|p|²/m is under 0.01 eV. The first transition at that point whose mean Kane energy is 1 eV or more lies 1.34 eV higher.", "Some polarisation reaches 1 per μm at 2.61 eV, and at 2.78 eV all of them do, a spread of 0.17 eV. The first polarisation lies nearly perpendicular to the bc plane and the last at 5° from c, 89° apart.", "Up to 10 eV, the mean ε₂, smoothed by 0.1 eV, has peaks of 9.1 at 3.3 eV, 4.7 at 4.9 eV, 1.7 at 6.5 eV and 4.2 at 7.9 eV.", "The mean index rises by 0.3430 from 656 to 486 nm, for an Abbe number of 4.6, which doesn't count, since the crystal absorbs at or near those wavelengths.", "Sunlight (AM1.5G) offers 7.1 mA/cm² above the band gap of 2.43 eV, of which a film 500 nm thick on a mirror, with no reflection at its front, absorbs 4.9 by direct transitions. With only the radiative loss of a perfect absorber with that gap, a film's efficiency would be 9.5%.", "In hindsight, the test on AgO probably shows no error of HSE06's."]}, "run_times": {"this_property": ["HSE06 single point with band energies (20 atoms, 36 k-points, bands at 8 k-points): 31 s on 16 vCPUs (AMD EPYC).", "r²SCAN single point with independent-particle optics (20 atoms, 75 k-points, 173 bands, k·p interpolation between the k-points): 97 s on 4 vCPUs (AMD EPYC).", "r²SCAN single point with independent-particle optics (20 atoms, 75 k-points, 1 k-point for the optics, 50 empty bands): 37 s on 4 vCPUs (AMD EPYC).", "Together these used 17 vCPU-minutes."]}}